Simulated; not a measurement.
{"formula": "Cs2KLuSb2", "space_group": "Ibam", "property": "spin–orbit splittings at the band edges", "method": {"name": "r²SCAN with spin–orbit coupling", "program": "dft", "known_error": "In our tests on 11 semiconductors with no atom heavier than tellurium, r²SCAN's split-off energies were typically 5% under the measured ones (in Carrier and Wei, arXiv:cond-mat/0403409), while its gaps are usually too narrow, and its spin splittings have had only one test against measurement (Sakano et al., arXiv:1205.3005)."}, "notes": ["The bands, and so the gap, were made self-consistent with spin–orbit coupling, with no atom moved.", "The crystal has an inversion, which with time reversal keeps every level twofold, so no band's spins are split.", "Coordinates of k are in the reciprocal axes of the conventional cell.", "The remaining notes are on the crystal's structure and ground state.", "The gap in r²SCAN+rVV10 is typically 20 to 30% too narrow, by our tests."], "values": {"r²SCAN_gap_without_the_coupling_eV": 1.71, "r²SCAN_gap_with_the_coupling_eV": 1.68, "valence_top_at": "near k = (0, 0.5, 0)", "conduction_bottom_at": "Γ", "valence_spin_splitting_meV": 0, "valence_spin_splitting_coefficient_α_eV_Å": 0, "conduction_spin_splitting_meV": 0, "conduction_spin_splitting_coefficient_α_eV_Å": 0}, "structure": {"cell": {"a": 8.024, "b": 17.225, "c": 7.553}, "sites": [["Cs", "8j", 0.2283, 0.1795, 0], ["K", "4a", 0, 0, 0.25], ["Lu", "4b", 0.5, 0, 0.25], ["Sb", "8j", 0.2002, 0.4034, 0]], "relaxed_in": "r²SCAN+rVV10", "starting_structure": "a guess, made by putting other elements into another crystal's structure, and relaxing or resizing it with learned potentials"}, "ground_state": {"method": "r²SCAN+rVV10", "program": "dft", "energy_above_hull_meV_per_atom": 0, "magnetic_order": "none"}, "notes_on_the_results": {"notes": ["Without the coupling, neither edge is a threefold level that lies clear of the other bands, so no split-off energy is given."]}, "run_times": {"this_property": ["r²SCAN single point, 2 runs (12 atoms): 14 s (16 k-points) and 31 s (75 k-points) on 4 vCPUs (Intel Xeon).", "r²SCAN single point with band energies (12 atoms, 16 k-points, bands at 46 k-points): 11 s on 16 vCPUs (Intel Xeon).", "r²SCAN single point with band energies (12 atoms, 16 k-points, bands at 29 k-points): 40 s on 4 vCPUs (Intel Xeon).", "r²SCAN+SOC single point with band energies (12 atoms, 16 k-points, with a search for the band edges over many further k-points): 45 s on 16 vCPUs (Intel Xeon).", "Together these used 21 vCPU-minutes."]}}